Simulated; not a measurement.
{"material": "amorphous Hf₈₆Ti₁₄ oxide", "family": "amorphous high-κ oxides", "design": {"base": "Hf", "second": "Ti", "second_percent": 14, "third": null, "third_percent": 0, "fourth": null, "fourth_percent": 0, "nitrogen": 0}, "nominal_atomic_percent": {"Hf": 28.67, "O": 66.67, "Ti": 4.67}, "method": "One cell of this glass, which learned potentials quenched from the melt and DFT then relaxed. One cell's values scatter about the glass's. Springs kept the hot anions from pairing. So fast a quench leaves more disorder than a real glass has, and the composition may really crystallise or unmix. VASP then calculated the cells in r²SCAN+rVV10 at one k-point, without spin. A cell counts as relaxed if no force is over 0.15 eV/Å. A learned potential proposes how the ions follow a strain or a field, and directions in which it slides are pinned. That can leave one cell's modulus a fifth too high. The moduli are Voigt's averages, an upper bound. Neighbours are counted within 1.32 times the cation's usual distance to its three nearest anions, and their means are over the cations. The mean bond length averages each kind of bond's median. The formation energy is from the elements' crystals and molecules, whose runs had their own cutoff and k-meshes, with no correction. The electrons' responses are plain r²SCAN's. The spectrum is of independent electrons on a finer mesh, with the empty bands raised by HSE06's shift. Tauc's line is fitted where α is 30,000 to 200,000 per cm, and no gap is given where it ends well below the cells' lowest transitions. The index is at 633 nm, from ε∞ in a finite field, with that spectrum's dispersion.", "check_against_measurements": {"summary": "Against measurements on dense films and bulk glasses of oxides and oxynitrides, this method's mean error, and its root-mean-square error in a change, were: density 1% low and 5% (45 cases); Young's modulus 18% low and 21% (29 cases); index 1% high and 3% (34 cases); dielectric constant κ 3% low and 37% (76 cases); Tauc gap 13% low and 23% (31 cases, and 1 with no value). Over amorphous materials of all sorts, they were 1% high and 2% for 50 bond lengths, and 1% high and 13% for 53 coordination numbers. No formation energy or thermal conductivity was compared.", "properties": {"density": {"bar": "met", "least_change_taken_as_resolved": "12%"}, "Young's modulus": {"bar": "missed, with an error in a change of 21% (23% among films), against a bar of 11% and 64% for predicting no change", "least_change_taken_as_resolved": "26%"}, "refractive index": {"bar": "missed, with an error in a change of 4.1% among films, against a bar of 3.5% and 19% for predicting no change", "least_change_taken_as_resolved": "7%"}, "dielectric constant κ": {"bar": "missed, with an error in a change of 37% (45% among films), against a bar of 15% and 90% for predicting no change", "least_change_taken_as_resolved": "57%"}, "Tauc gap": {"bar": "missed, with an error in a change of 23%, against a bar of 9% and 39% for predicting no change", "least_change_taken_as_resolved": "26%"}, "mean bond length": {"bar": "missed, with an error in a change of 2.7% among films, against a bar of 2% and 22% for predicting no change", "least_change_taken_as_resolved": "4%"}, "mean coordination number": {"bar": "missed, with an error in a change of 13% (15% among films), against a bar of 10% and 69% for predicting no change", "least_change_taken_as_resolved": "17%"}}}, "atoms_in_the_cell": {"Hf": 29, "O": 66, "Ti": 4}, "density_g_per_cm3": 9.158, "youngs_modulus_gpa": 169.241, "mean_coordination": 6.545, "mean_bond_length_angstrom": 2.095, "formation_energy_ev_per_atom": -3.698, "static_dielectric_constant": 23.557, "refractive_index": 2.159, "tauc_gap_ev": 4.349, "bulk_modulus_gpa": 138.238, "shear_modulus_gpa": 65.296, "electronic_dielectric_constant": 4.51, "hse06_gap_between_levels_at_gamma_ev": 4.578, "failures": [], "structure_from_the_learned_potential": {"cubic_cell_side_angstrom": 10.56, "positions_angstrom": {"Hf": [[4.16, 6.171, 7.697], [2.471, 10.004, 5.208], [9.527, 9.38, 4.691], [2.366, 4.569, 2.122], [9.771, 8.469, 9.892], [2.336, 7.014, 10.449], [4.903, 9.782, 1.288], [2.721, 3.335, 9.338], [6.341, 9.534, 5.015], [4.265, 7.115, 2.97], [8.573, 0.098, 1.76], [4.701, 1.46, 3.645], [0.678, 0.897, 9.671], [0.73, 2.449, 6.525], [5.365, 2.577, 6.88], [5.766, 1.371, 9.904], [7.309, 7.329, 0.717], [7.805, 2.199, 4.758], [1.409, 9.292, 2.353], [1.317, 8.275, 7.65], [7.396, 7.458, 7.527], [7.151, 6.33, 4.315], [10.074, 3.449, 3.175], [8.518, 0.146, 7.811], [7.059, 4.113, 2.131], [10.072, 6.451, 1.885], [10.1, 4.919, 9.397], [4.519, 9.537, 7.84], [1.245, 6.597, 4.797]], "O": [[9.99, 5.968, 5.457], [8.286, 4.064, 9.413], [1.212, 0.913, 5.397], [9.385, 0.056, 10.197], [7.342, 1.358, 8.804], [3.259, 7.883, 8.8], [5.597, 7.673, 4.4], [3.159, 3.368, 0.762], [6.003, 5.858, 8.628], [10.317, 10.262, 3.099], [8.763, 1.954, 2.751], [5.713, 5.459, 3.13], [4.448, 4.553, 6.432], [7.829, 9.928, 3.541], [7.992, 8.113, 5.363], [1.139, 2.793, 2.254], [9.19, 6.492, 0.019], [2.557, 9.823, 7.262], [10.316, 1.187, 7.868], [8.93, 6.094, 7.932], [5.259, 10.092, 3.278], [8.021, 4.331, 4.05], [1.024, 5.418, 0.612], [7.228, 5.8, 6.217], [1.133, 0.37, 1.093], [7.279, 3.142, 6.461], [9.137, 4.432, 1.689], [6.284, 2.597, 3.297], [0.724, 7.967, 0.908], [6.826, 9.605, 7.174], [5.301, 7.738, 7.152], [3.973, 2.24, 5.418], [4.889, 0.971, 7.939], [3.505, 3.21, 3.244], [0.664, 6.902, 9.046], [2.428, 2.643, 7.536], [0.975, 9.471, 9.299], [3.168, 8.656, 1.285], [6.174, 1.084, 5.29], [4.413, 9.871, 5.702], [0.748, 8.683, 5.687], [0.635, 5.273, 3.177], [3.025, 5.357, 9.193], [7.574, 8.174, 9.475], [3.06, 5.685, 3.937], [0.71, 3.116, 9.736], [1.618, 4.064, 5.348], [9.455, 8.832, 7.835], [3.461, 6.101, 1.348], [6.436, 2.983, 0.52], [8.765, 0.406, 5.768], [2.674, 1.344, 10.041], [9.745, 2.981, 5.17], [10.304, 4.089, 7.514], [6.772, 0.207, 0.922], [0.091, 7.777, 3.427], [6.599, 5.462, 0.618], [4.978, 9.943, 9.834], [8.826, 8.682, 1.215], [5.095, 3.246, 8.898], [2.351, 6.77, 6.545], [2.605, 8.255, 3.87], [8.146, 6.665, 2.587], [4.376, 1.209, 1.473], [5.668, 7.932, 1.631], [2.68, 0.335, 3.194]], "Ti": [[8.96, 4.892, 6.462], [2.508, 1.628, 1.464], [3.322, 3.989, 4.994], [6.576, 4.37, 9.662]]}}, "structure_relaxed_by_dft": {"cubic_cell_side_angstrom": 10.521, "positions_angstrom": {"Hf": [[4.154, 6.115, 7.641], [2.518, 9.947, 5.156], [9.649, 9.641, 4.79], [2.368, 4.585, 2.097], [9.737, 8.452, 9.862], [2.344, 7.038, 10.406], [4.871, 9.694, 1.303], [2.76, 3.326, 9.237], [6.397, 9.55, 5.031], [4.398, 6.914, 3.113], [8.537, 0.157, 1.767], [4.698, 1.451, 3.594], [0.693, 0.902, 9.638], [0.624, 2.333, 6.482], [5.28, 2.52, 6.837], [5.631, 1.366, 9.918], [7.27, 7.313, 0.699], [7.728, 2.173, 4.731], [1.423, 9.26, 2.306], [1.317, 8.24, 7.613], [7.452, 7.47, 7.469], [7.3, 6.361, 4.329], [10.123, 3.506, 3.316], [8.416, 0.168, 7.923], [7.152, 4.076, 2.117], [10.053, 6.456, 1.855], [10.105, 4.92, 9.355], [4.513, 9.466, 7.823], [1.231, 6.642, 4.742]], "O": [[9.93, 5.868, 5.348], [8.304, 4.049, 9.395], [0.826, 0.592, 5.392], [9.325, 0.079, 10.133], [7.216, 1.426, 8.795], [3.26, 7.849, 8.719], [5.724, 7.674, 4.418], [3.153, 3.382, 0.724], [5.968, 5.756, 8.607], [10.284, 10.259, 3.023], [8.764, 2.054, 2.737], [5.787, 5.431, 3.189], [4.343, 4.445, 6.393], [7.847, 10.136, 3.624], [8.094, 8.173, 5.364], [1.154, 2.818, 2.242], [9.156, 6.484, 0.0], [2.539, 9.801, 7.206], [10.223, 1.18, 7.882], [8.954, 6.062, 7.885], [5.265, 10.05, 3.277], [8.053, 4.337, 4.058], [1.048, 5.425, 0.593], [7.228, 5.803, 6.219], [1.124, 0.419, 1.078], [7.165, 3.159, 6.422], [9.199, 4.44, 1.733], [6.274, 2.602, 3.272], [0.698, 7.965, 0.868], [6.772, 9.589, 7.193], [5.333, 7.664, 7.149], [3.818, 2.06, 5.374], [4.782, 0.951, 7.933], [3.552, 3.23, 3.228], [0.677, 6.886, 9.015], [2.359, 2.716, 7.38], [0.984, 9.45, 9.253], [3.07, 8.757, 1.105], [6.063, 1.116, 5.293], [4.429, 9.744, 5.696], [0.768, 8.562, 5.649], [0.683, 5.324, 3.139], [3.037, 5.35, 9.177], [7.558, 8.164, 9.421], [3.03, 5.601, 4.019], [0.743, 3.104, 9.677], [1.411, 3.666, 4.967], [9.426, 8.811, 7.797], [3.427, 6.179, 1.424], [6.413, 2.959, 0.534], [8.59, 0.485, 5.876], [2.706, 1.353, 9.947], [9.596, 2.914, 5.247], [10.304, 4.044, 7.46], [6.727, 0.207, 0.945], [0.151, 7.804, 3.358], [6.632, 5.415, 0.625], [5.004, 9.86, 9.808], [8.756, 8.686, 1.221], [5.002, 3.212, 8.882], [2.321, 6.675, 6.522], [2.662, 8.245, 3.85], [8.13, 6.651, 2.529], [4.34, 1.188, 1.453], [5.595, 7.844, 1.639], [2.657, 0.372, 3.226]], "Ti": [[8.917, 4.816, 6.433], [2.488, 1.669, 1.433], [3.173, 3.804, 4.991], [6.574, 4.316, 9.627]]}}, "run_times": ["melt and quench on the learned potential PET-MAD-S 1.6 (with VASP's single points, to correct its pressure), 6 runs (99 to 102 atoms): 3,629 to 7,085 s each on 4 vCPUs (AMD EPYC, Intel Xeon).", "r²SCAN+rVV10 relaxation in VASP, 6 runs (99 to 102 atoms): 556 to 4,049 s each on 16 vCPUs (AMD EPYC, Intel Xeon).", "r²SCAN response to a field in VASP, 4 runs (99 to 102 atoms): 804 to 2,053 s each on 16 vCPUs (AMD EPYC, Intel Xeon).", "r²SCAN+rVV10 force constants in VASP, 4 runs (99 to 102 atoms): 617 to 2,184 s each on 16 vCPUs (AMD EPYC, Intel Xeon).", "r²SCAN+rVV10 elastic constants in VASP, 6 runs (99 to 102 atoms): 1,114 to 2,210 s each on 16 vCPUs (AMD EPYC, Intel Xeon).", "HSE06 levels in VASP, 4 runs (99 to 102 atoms): 200 to 335 s each on 16 vCPUs (AMD EPYC, Intel Xeon).", "r²SCAN optical spectrum in VASP, 4 runs (99 to 102 atoms): 556 to 838 s each on 16 vCPUs (AMD EPYC, Intel Xeon)."]}